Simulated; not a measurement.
{"formula": "Fe2CoGa", "space_group": "P4/mmm", "property": "magnetic ground state among collinear orders", "method": {"name": "r²SCAN", "program": "dft", "known_error": "On metals of V to Ni other than oxides and halides in our tests, it told rightly whether a magnet has a net moment or is an antiferromagnet in 82 of 96, made strong magnets' net moments 14% too large on average, and gave moments to 13 of 22 that have no magnetic order. Its competing phases and elements may have used one too. Put on one zero, their energies agreed within 0.13 meV per atom in nine of ten, but about one magnetic run in fifty ended in another state."}, "notes": ["The moments are spins alone, and a site's is that within a sphere whose radius is about 0.4 of its atom's shortest bond.", "Moments that are too large can reverse the polarisation's sign, as they do in iron.", "r²SCAN puts the magnetic metals Cr, Fe and Co too low in energy beside many of their compounds, so one that has been made can seem unstable, most of all where that element is among its competing phases.", "In our tests r²SCAN made most magnetic metals' net moments too large, a few by over half. A weak moment can be several times too large, and even a large one may not be real."], "caution": "Some of these results are doubtful; see the notes after them.", "values": {"magnetic_order": "ferromagnetic", "kind_of_order_is_decided_in_this_method": true, "net_moment_μB_per_formula_unit": 6.87, "magnetisation_T": 1.67, "site_moments_μB": {"Fe": 2.78, "Co": 1.76, "Ga": -0.14}, "spin_polarisation_at_fermi_level_percent": -14, "list_of_orders": [{"order": "parallel spins", "energy_meV_per_magnetic_atom": 0}, {"order": "spins opposed in none of the Fe–Fe pairs at 2.54 Å and half of the Co–Fe pairs at 2.58 Å (1.1 μB on Co)", "energy_meV_per_magnetic_atom": 166}, {"order": "spins opposed in 1/4 of the Fe–Fe pairs at 2.54 Å and 1/4 of the Co–Fe pairs at 2.58 Å", "energy_meV_per_magnetic_atom": 167}, {"order": "Co opposed to Fe (spins opposed in none of the Fe–Fe pairs at 2.54 Å and all of the Co–Fe pairs at 2.58 Å) (1.3 μB on Co)", "energy_meV_per_magnetic_atom": 247}, {"order": "spins opposed in all of the Fe–Fe pairs at 2.54 Å and half of the Co–Fe pairs at 2.58 Å", "energy_meV_per_magnetic_atom": 363}]}, "measured": ["Measured on Fe2CoGa (L2_1, Fm-3m): saturation moment per atom 1.27 μB."], "structure": {"cell": {"a": 3.6, "c": 3.711}, "sites": [["Fe", "2e", 0, 0.5, 0.5], ["Co", "1a", 0, 0, 0], ["Ga", "1c", 0.5, 0.5, 0]], "relaxed_in": "r²SCAN", "starting_structure": "a calculated one from the Alexandria database"}, "ground_state": {"method": "r²SCAN", "program": "dft", "energy_above_hull_meV_per_atom": 53}, "notes_on_the_results": {"notes": ["By their coarse meshes of k-points, the list's energies can be several meV off.", "The polarisation is averaged over about 0.1 eV, and is negative since it favours the minority spin.", "This is the lowest state found from 11 collinear starts. The list's distances and energies, per Fe or Co atom, are from rougher runs with fewer k-points, on the structure relaxed from parallel spins. With the two compared states relaxed and with the full k-points, the best other state lies 147 meV per Fe or Co atom higher. The list leaves out further states, from +202 up."]}}